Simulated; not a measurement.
{"series": "Ions by the loss of F from BFX2, in the gas", "what_changes": "the ligand X", "about": "These values are gathered from the members' own records, and the series may have further members that aren't given here. A pair of members is compared in the methods that have both. The methods disagree on it if two put it in opposite orders, each by more than any stated margin, and it's otherwise too close to tell if one is within that margin. Signs are counted likewise. A percentage is null where the mean size is within the margin. Agreement between methods doesn't show that they're right.", "quantities": [{"quantity": "the threshold at 0 K of dissociative attachment, with the electron on what is lost, in eV", "methods_and_checks": ["A threshold is the least energy that an electron has to bring for the parts at rest, with no barrier or resonance calculated, and a negative one means that the step gives out energy. Single points in PySCF, in a triple-zeta basis with diffuse functions (quadruple zeta for CCSD(T)), on ωB97X-D3(BJ) structures, with a shared spin–orbit shift and, unless the value is vertical, zero-point energy. A member may never have been made. Each ion has the lowest form that any start reached. Other isomers weren't searched for, and may lie lower. Thresholds of attachment aren't checked against measurements."], "members": [{"member": "e⁻ + BH2F → BH2 + F⁻ (X = H)", "ωB97M-V": 3.98, "PBE0-D3(BJ)": 3.89, "r²SCAN-D4": 3.83, "B2GP-PLYP-D3(BJ)": 3.86, "CCSD(T)": 3.92}, {"member": "e⁻ + BMe2F → BMe2 + F⁻ (X = Me)", "ωB97M-V": 4.02, "PBE0-D3(BJ)": 3.89, "r²SCAN-D4": 3.84, "B2GP-PLYP-D3(BJ)": 3.9, "CCSD(T)": 3.96}, {"member": "e⁻ + BFCl2 → BCl2 + F⁻ (X = Cl)", "ωB97M-V": 3.83, "PBE0-D3(BJ)": 3.69, "r²SCAN-D4": 3.63, "B2GP-PLYP-D3(BJ)": 3.68, "CCSD(T)": 3.75}, {"member": "e⁻ + BFBr2 → BBr2 + F⁻ (X = Br)", "ωB97M-V": 3.77, "PBE0-D3(BJ)": 3.62, "r²SCAN-D4": 3.56, "B2GP-PLYP-D3(BJ)": 3.6, "CCSD(T)": 3.66}, {"member": "e⁻ + BFI2 → BI2 + F⁻ (X = I)", "ωB97M-V": 3.67, "PBE0-D3(BJ)": 3.5, "r²SCAN-D4": 3.44, "B2GP-PLYP-D3(BJ)": 3.48, "CCSD(T)": 3.5}, {"member": "e⁻ + BF(NH2)2 → B(NH2)2 + F⁻ (X = NH2, amido)", "ωB97M-V": 3.94, "PBE0-D3(BJ)": 3.79, "r²SCAN-D4": 3.74, "B2GP-PLYP-D3(BJ)": 3.81, "CCSD(T)": 3.88}, {"member": "e⁻ + BF(OH)2 → B(OH)2 + F⁻ (X = OH, hydroxo)", "ωB97M-V": 3.93, "PBE0-D3(BJ)": 3.81, "r²SCAN-D4": 3.76, "B2GP-PLYP-D3(BJ)": 3.81, "CCSD(T)": 3.89}], "agreement": {"margin": 0.05, "all methods": {"on_each_member's_sign": {"agree": 7, "disagree": 0}, "on_each_pair's_order": {"agree": 17, "disagree": 0, "too_close_to_tell": 4}}, "PBE0-D3(BJ) against ωB97M-V": {"on_each_member's_sign": {"agree": 7, "disagree": 0}, "on_each_pair's_order": {"agree": 17, "disagree": 0, "too_close_to_tell": 4}, "mean_difference": -0.136, "mean_absolute_difference_as_percent_of_the_mean_size": 3.5, "mean_absolute_difference_in_changes_between_members_as_percent_of_their_mean_size": 20.3}, "r²SCAN-D4 against ωB97M-V": {"on_each_member's_sign": {"agree": 7, "disagree": 0}, "on_each_pair's_order": {"agree": 17, "disagree": 0, "too_close_to_tell": 4}, "mean_difference": -0.191, "mean_absolute_difference_as_percent_of_the_mean_size": 4.9, "mean_absolute_difference_in_changes_between_members_as_percent_of_their_mean_size": 21.5}, "B2GP-PLYP-D3(BJ) against ωB97M-V": {"on_each_member's_sign": {"agree": 7, "disagree": 0}, "on_each_pair's_order": {"agree": 17, "disagree": 0, "too_close_to_tell": 4}, "mean_difference": -0.143, "mean_absolute_difference_as_percent_of_the_mean_size": 3.7, "mean_absolute_difference_in_changes_between_members_as_percent_of_their_mean_size": 21.5}, "CCSD(T) against ωB97M-V": {"on_each_member's_sign": {"agree": 7, "disagree": 0}, "on_each_pair's_order": {"agree": 17, "disagree": 0, "too_close_to_tell": 4}, "mean_difference": -0.0829, "mean_absolute_difference_as_percent_of_the_mean_size": 2.1, "mean_absolute_difference_in_changes_between_members_as_percent_of_their_mean_size": 32.3}}}, {"quantity": "the threshold at 0 K of dissociative ionisation, in eV", "methods_and_checks": ["A threshold is the least energy that an electron has to bring for the parts at rest, with no barrier or resonance calculated, and a negative one means that the step gives out energy. Single points in PySCF, in a triple-zeta basis with diffuse functions (quadruple zeta for CCSD(T)), on ωB97X-D3(BJ) structures, with a shared spin–orbit shift and, unless the value is vertical, zero-point energy. A member may never have been made. Each ion has the lowest form that any start reached. Other isomers weren't searched for, and may lie lower. The check that follows covers only the members that are marked as within it. On 16 measured thresholds of dissociative ionisation (of halomethanes, three hydrides and three carbonyls), ωB97M-V is off by a mean of 0.25 eV (2.1%), which passes the limit of 3% that was set beforehand, as do its trends."], "members": [{"member": "e⁻ + BH2F → BH2⁺ + F + 2 e⁻ (X = H)", "ωB97M-V": 15.47, "PBE0-D3(BJ)": 15.54, "r²SCAN-D4": 15.66, "B2GP-PLYP-D3(BJ)": 15.42, "CCSD(T)": 15.48}, {"member": "e⁻ + BMe2F → BMe2⁺ + F + 2 e⁻ (X = Me)", "ωB97M-V": 13.22, "PBE0-D3(BJ)": 13.18, "r²SCAN-D4": 13.23, "B2GP-PLYP-D3(BJ)": 13.24, "CCSD(T)": 13.38}, {"member": "e⁻ + BFCl2 → BCl2⁺ + F + 2 e⁻ (X = Cl)", "ωB97M-V": 14.37, "PBE0-D3(BJ)": 14.35, "r²SCAN-D4": 14.4, "B2GP-PLYP-D3(BJ)": 14.33, "CCSD(T)": 14.43}, {"member": "e⁻ + BFBr2 → BBr2⁺ + F + 2 e⁻ (X = Br)", "ωB97M-V": 14.12, "PBE0-D3(BJ)": 14.05, "r²SCAN-D4": 14.09, "B2GP-PLYP-D3(BJ)": 14.02, "CCSD(T)": 14.12}, {"member": "e⁻ + BFI2 → BI2⁺ + F + 2 e⁻ (X = I)", "ωB97M-V": 13.75, "PBE0-D3(BJ)": 13.61, "r²SCAN-D4": 13.64, "B2GP-PLYP-D3(BJ)": 13.55, "CCSD(T)": 13.64}, {"member": "e⁻ + BF(NH2)2 → B(NH2)2⁺ + F + 2 e⁻ (X = NH2, amido)", "ωB97M-V": 12.92, "PBE0-D3(BJ)": 12.9, "r²SCAN-D4": 12.98, "B2GP-PLYP-D3(BJ)": 12.94, "CCSD(T)": 13.05}, {"member": "e⁻ + BF(OH)2 → B(OH)2⁺ + F + 2 e⁻ (X = OH, hydroxo)", "ωB97M-V": 13.9, "PBE0-D3(BJ)": 13.89, "r²SCAN-D4": 13.96, "B2GP-PLYP-D3(BJ)": 13.91, "CCSD(T)": 14.05}], "agreement": {"margin": 0.05, "all methods": {"on_each_member's_sign": {"agree": 7, "disagree": 0}, "on_each_pair's_order": {"agree": 21, "disagree": 0}}, "PBE0-D3(BJ) against ωB97M-V": {"on_each_member's_sign": {"agree": 7, "disagree": 0}, "on_each_pair's_order": {"agree": 21, "disagree": 0}, "mean_difference": -0.0329, "mean_absolute_difference_as_percent_of_the_mean_size": 0.4, "mean_absolute_difference_in_changes_between_members_as_percent_of_their_mean_size": 7.5}, "r²SCAN-D4 against ωB97M-V": {"on_each_member's_sign": {"agree": 7, "disagree": 0}, "on_each_pair's_order": {"agree": 21, "disagree": 0}, "mean_difference": 0.03, "mean_absolute_difference_as_percent_of_the_mean_size": 0.5, "mean_absolute_difference_in_changes_between_members_as_percent_of_their_mean_size": 10.9}, "B2GP-PLYP-D3(BJ) against ωB97M-V": {"on_each_member's_sign": {"agree": 7, "disagree": 0}, "on_each_pair's_order": {"agree": 21, "disagree": 0}, "mean_difference": -0.0486, "mean_absolute_difference_as_percent_of_the_mean_size": 0.5, "mean_absolute_difference_in_changes_between_members_as_percent_of_their_mean_size": 9.3}, "CCSD(T) against ωB97M-V": {"on_each_member's_sign": {"agree": 7, "disagree": 0}, "on_each_pair's_order": {"agree": 21, "disagree": 0}, "mean_difference": 0.0571, "mean_absolute_difference_as_percent_of_the_mean_size": 0.6, "mean_absolute_difference_in_changes_between_members_as_percent_of_their_mean_size": 11.9}}}, {"quantity": "the threshold at 0 K of dissociative attachment, with the electron on what remains, in eV", "methods_and_checks": ["A threshold is the least energy that an electron has to bring for the parts at rest, with no barrier or resonance calculated, and a negative one means that the step gives out energy. Single points in PySCF, in a triple-zeta basis with diffuse functions (quadruple zeta for CCSD(T)), on ωB97X-D3(BJ) structures, with a shared spin–orbit shift and, unless the value is vertical, zero-point energy. A member may never have been made. Each ion has the lowest form that any start reached. Other isomers weren't searched for, and may lie lower. Thresholds of attachment aren't checked against measurements."], "members": [{"member": "e⁻ + BH2F → BH2⁻ + F (X = H)", "note": "The singlet of BH2⁻ lies too close to its triplet to be sure of its spin.", "ωB97M-V": 7.04, "PBE0-D3(BJ)": 6.71, "r²SCAN-D4": 6.63, "B2GP-PLYP-D3(BJ)": 7.07, "CCSD(T)": 7.01}, {"member": "e⁻ + BMe2F → BMe2⁻ + F (X = Me)", "ωB97M-V": 7.3, "PBE0-D3(BJ)": 7.22, "r²SCAN-D4": 7.28, "B2GP-PLYP-D3(BJ)": 7.29, "CCSD(T)": 7.14}, {"member": "e⁻ + BFCl2 → BCl2⁻ + F (X = Cl)", "ωB97M-V": 5.74, "PBE0-D3(BJ)": 5.74, "r²SCAN-D4": 5.83, "B2GP-PLYP-D3(BJ)": 5.81, "CCSD(T)": 5.66}, {"member": "e⁻ + BFBr2 → BBr2⁻ + F (X = Br)", "ωB97M-V": 5.42, "PBE0-D3(BJ)": 5.39, "r²SCAN-D4": 5.46, "B2GP-PLYP-D3(BJ)": 5.46, "CCSD(T)": 5.29}, {"member": "e⁻ + BFI2 → BI2⁻ + F (X = I)", "ωB97M-V": 5.05, "PBE0-D3(BJ)": 5.0, "r²SCAN-D4": 5.06, "B2GP-PLYP-D3(BJ)": 5.09, "CCSD(T)": 4.89}, {"member": "e⁻ + BF(NH2)2 → B(NH2)2⁻ + F (X = NH2, amido)", "ωB97M-V": 7.22, "PBE0-D3(BJ)": 7.11, "r²SCAN-D4": 7.15, "B2GP-PLYP-D3(BJ)": 7.19, "CCSD(T)": 7.07}, {"member": "e⁻ + BF(OH)2 → B(OH)2⁻ + F (X = OH, hydroxo)", "ωB97M-V": 6.7, "PBE0-D3(BJ)": 6.7, "r²SCAN-D4": 6.77, "B2GP-PLYP-D3(BJ)": 6.77, "CCSD(T)": 6.67}], "agreement": {"margin": 0.05, "all methods": {"on_each_member's_sign": {"agree": 7, "disagree": 0}, "on_each_pair's_order": {"agree": 20, "disagree": 1}}, "PBE0-D3(BJ) against ωB97M-V": {"on_each_member's_sign": {"agree": 7, "disagree": 0}, "on_each_pair's_order": {"agree": 20, "disagree": 0, "too_close_to_tell": 1}, "mean_difference": -0.0857, "mean_absolute_difference_as_percent_of_the_mean_size": 1.3, "mean_absolute_difference_in_changes_between_members_as_percent_of_their_mean_size": 10.8}, "r²SCAN-D4 against ωB97M-V": {"on_each_member's_sign": {"agree": 7, "disagree": 0}, "on_each_pair's_order": {"agree": 20, "disagree": 1}, "mean_difference": -0.0414, "mean_absolute_difference_as_percent_of_the_mean_size": 1.6, "mean_absolute_difference_in_changes_between_members_as_percent_of_their_mean_size": 15.8}, "B2GP-PLYP-D3(BJ) against ωB97M-V": {"on_each_member's_sign": {"agree": 7, "disagree": 0}, "on_each_pair's_order": {"agree": 21, "disagree": 0}, "mean_difference": 0.03, "mean_absolute_difference_as_percent_of_the_mean_size": 0.7, "mean_absolute_difference_in_changes_between_members_as_percent_of_their_mean_size": 4.0}, "CCSD(T) against ωB97M-V": {"on_each_member's_sign": {"agree": 7, "disagree": 0}, "on_each_pair's_order": {"agree": 21, "disagree": 0}, "mean_difference": -0.106, "mean_absolute_difference_as_percent_of_the_mean_size": 1.7, "mean_absolute_difference_in_changes_between_members_as_percent_of_their_mean_size": 6.2}}}]}